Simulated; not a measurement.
{"series": "on several surfaces: AlH₃(NMe₃) binds at X–H and loses H as H₂", "what_changes": "the surface", "about": "These values are gathered from the members' own records, and the series may have further members that aren't given here. A pair of members is compared in the methods that have both. The methods disagree on it if two put it in opposite orders, each by more than any stated margin, and it's otherwise too close to tell if one is within that margin. Signs are counted likewise. A percentage is null where the mean size is within the margin. Agreement between methods doesn't show that they're right.", "quantities": [{"quantity": "the barrier from the lowest earlier minimum on the surface to the saddle, in eV", "methods_and_checks": [{"for": ["AlN(10-10), with one NH₂ on each top Al and one H on each top N", "hydroxylated α-Al₂O₃(0001), with 15.3 bridging OH per nm²"], "about": "Plane-wave PAW DFT on slabs in VASP 6.6.1, with no zero-point terms. A learned potential proposed the structures, r²SCAN+rVV10 converged them, and any other method is a single point on those. This sort of step missed our check against measurements. Against 4 measured apparent activation energies, of silanes with silica's OH and of water with Al–CH₃, with zero-point terms added, r²SCAN+rVV10 was off by 0.27 eV on average (31% of their mean size), and too low in 2. On the same structures the error was 0.26 eV (30%) in HSE06-D3(BJ), 0.28 eV (33%) in rev-vdW-DF2, 0.48 eV (56%) in RPBE. Of 5 differences over 0.3 eV between those cases, r²SCAN+rVV10 had the right sign in 3, and was off by 0.45 eV (55%) on average. One reference was measured in supercritical CO₂, and one is our slope through two measured rates. No barrier of a metal precursor, or on a nitride, was checked. As a rough test of energies, one molecule's ligand exchanges in r²SCAN+rVV10 released this share of a whole cycle's measured heat, which includes the film's condensation: 72% for Al₂O₃. These checks, and any counts of repeated searches, are from calculations in our DFT code, another code. On our DFT code's structures for 81 cases, VASP's barriers and energies differed from that code's by a mean 0.016 eV in r²SCAN+rVV10 (1.4% of their mean size), by 0.009 eV or less in HSE06-D3(BJ) and RPBE (under 1%), and by 0.031 eV in rev-vdW-DF2 (3%). In the 38 quickest of 64 cases that were repeated whole, r²SCAN+rVV10's values differed by a median 0.013 eV (1%). But three of those searches ended with another path or site, and had values up to fourfold, or 1.5 eV, apart. RPBE has no dispersion term, so can put a state that dispersion binds, as it does a large adsorbed molecule, far too high. The methods' agreement is therefore also counted without it."}, {"for": ["Si(100)-(2×1), with one H on each dimer atom"], "about": "Plane-wave PAW DFT on slabs in VASP 6.6.1, with no zero-point terms. A learned potential proposed the structures, r²SCAN+rVV10 converged them, and any other method is a single point on those. This sort of step hasn't been checked against measurements. Where 17 of our saddles' energies from the gas were set against experiments, mostly for small molecules on silicon and metals, r²SCAN+rVV10 was off by 0.38 eV on average (70% of their mean size), and too low in 16. On the same structures the error was 0.30 eV (55%) in rev-vdW-DF2, 0.28 eV (51%) in RPBE. These checks, and any counts of repeated searches, are from calculations in our DFT code, another code. On our DFT code's structures for 81 cases, VASP's barriers and energies differed from that code's by a mean 0.016 eV in r²SCAN+rVV10 (1.4% of their mean size), by 0.009 eV or less in HSE06-D3(BJ) and RPBE (under 1%), and by 0.031 eV in rev-vdW-DF2 (3%). In the 38 quickest of 64 cases that were repeated whole, r²SCAN+rVV10's values differed by a median 0.013 eV (1%). But three of those searches ended with another path or site, and had values up to fourfold, or 1.5 eV, apart. RPBE has no dispersion term, so can put a state that dispersion binds, as it does a large adsorbed molecule, far too high. The methods' agreement is therefore also counted without it. A value “on a cluster” is a hybrid's on the slab, corrected to the named method on a cluster that is cut from it, and so isn't independent of that hybrid's."}, {"for": ["α-cristobalite SiO₂(101) with 4.9 single silanols per nm²", "β-Si₃N₄(0001) with 6.0 NH₂ and 6.0 NH per nm²"], "about": "Plane-wave PAW DFT on slabs in VASP 6.6.1, with no zero-point terms. A learned potential proposed the structures, r²SCAN+rVV10 converged them, and any other method is a single point on those. This sort of step missed our check against measurements. Against 4 measured apparent activation energies, of silanes with silica's OH and of water with Al–CH₃, with zero-point terms added, r²SCAN+rVV10 was off by 0.27 eV on average (31% of their mean size), and too low in 2. On the same structures the error was 0.26 eV (30%) in HSE06-D3(BJ), 0.28 eV (33%) in rev-vdW-DF2, 0.48 eV (56%) in RPBE. Of 5 differences over 0.3 eV between those cases, r²SCAN+rVV10 had the right sign in 3, and was off by 0.45 eV (55%) on average. One reference was measured in supercritical CO₂, and one is our slope through two measured rates. No barrier of a metal precursor, or on a nitride, was checked. As a rough test of energies, one molecule's ligand exchanges in r²SCAN+rVV10 released this share of a whole cycle's measured heat, which includes the film's condensation: 72% for Al₂O₃. These checks, and any counts of repeated searches, are from calculations in our DFT code, another code. On our DFT code's structures for 81 cases, VASP's barriers and energies differed from that code's by a mean 0.016 eV in r²SCAN+rVV10 (1.4% of their mean size), by 0.009 eV or less in HSE06-D3(BJ) and RPBE (under 1%), and by 0.031 eV in rev-vdW-DF2 (3%). In the 38 quickest of 64 cases that were repeated whole, r²SCAN+rVV10's values differed by a median 0.013 eV (1%). But three of those searches ended with another path or site, and had values up to fourfold, or 1.5 eV, apart. RPBE has no dispersion term, so can put a state that dispersion binds, as it does a large adsorbed molecule, far too high. The methods' agreement is therefore also counted without it. A value “on a cluster” is a hybrid's on the slab, corrected to the named method on a cluster that is cut from it, and so isn't independent of that hybrid's."}], "members": [{"member": "AlN(10-10), with one NH₂ on each top Al and one H on each top N", "note": "Its own record lists a doubt.", "r²SCAN+rVV10": 0.9, "HSE06-D3(BJ)": 0.92, "rev-vdW-DF2": 0.94, "RPBE": 1.26}, {"member": "Si(100)-(2×1), with one H on each dimer atom", "note": "Its own record lists a doubt.", "r²SCAN+rVV10": 1.16, "CCSD(T) on a cluster": 1.5, "HSE06-D3(BJ)": 1.19, "rev-vdW-DF2": 1.13, "RPBE": 1.11, "ωB97M-V on a cluster": 1.5}, {"member": "hydroxylated α-Al₂O₃(0001), with 15.3 bridging OH per nm²", "note": "Its own record lists a doubt.", "r²SCAN+rVV10": 0.69, "HSE06-D3(BJ)": 0.77, "rev-vdW-DF2": 0.66, "RPBE": 0.72}, {"member": "α-cristobalite SiO₂(101) with 4.9 single silanols per nm²", "r²SCAN+rVV10": 0.52, "HSE06-D3(BJ)": 0.54, "rev-vdW-DF2": 0.51, "RPBE": 0.75}, {"member": "β-Si₃N₄(0001) with 6.0 NH₂ and 6.0 NH per nm²", "r²SCAN+rVV10": 1.12, "CCSD(T) on a cluster": 1.26, "HSE06-D3(BJ)": 1.13, "rev-vdW-DF2": 1.09, "RPBE": 1.43, "ωB97M-V on a cluster": 1.23}], "agreement": {"margin": 0.03, "all methods but RPBE and CCSD(T) on a cluster and ωB97M-V on a cluster": {"on_each_member's_sign": {"agree": 5, "disagree": 0}, "on_each_pair's_order": {"agree": 10, "disagree": 0}}, "all methods": {"on_each_member's_sign": {"agree": 5, "disagree": 0}, "on_each_pair's_order": {"agree": 7, "disagree": 2, "too_close_to_tell": 1}}, "HSE06-D3(BJ) against r²SCAN+rVV10": {"on_each_member's_sign": {"agree": 5, "disagree": 0}, "on_each_pair's_order": {"agree": 10, "disagree": 0}, "mean_difference": 0.032, "mean_absolute_difference_as_percent_of_the_mean_size": 3.6, "mean_absolute_difference_in_changes_between_members_as_percent_of_their_mean_size": 8.8}, "rev-vdW-DF2 against r²SCAN+rVV10": {"on_each_member's_sign": {"agree": 5, "disagree": 0}, "on_each_pair's_order": {"agree": 10, "disagree": 0}, "mean_difference": -0.012, "mean_absolute_difference_as_percent_of_the_mean_size": 3.2, "mean_absolute_difference_in_changes_between_members_as_percent_of_their_mean_size": 9.4}, "RPBE against r²SCAN+rVV10": {"on_each_member's_sign": {"agree": 5, "disagree": 0}, "on_each_pair's_order": {"agree": 7, "disagree": 2, "too_close_to_tell": 1}, "mean_difference": 0.176, "mean_absolute_difference_as_percent_of_the_mean_size": 22.3, "mean_absolute_difference_in_changes_between_members_as_percent_of_their_mean_size": 64.3}, "CCSD(T) on a cluster against r²SCAN+rVV10": {"on_each_member's_sign": {"agree": 2, "disagree": 0}, "on_each_pair's_order": {"agree": 1, "disagree": 0}, "mean_difference": 0.24, "mean_absolute_difference_as_percent_of_the_mean_size": 21.1, "mean_absolute_difference_in_changes_between_members_as_percent_of_their_mean_size": 500.0}, "ωB97M-V on a cluster against r²SCAN+rVV10": {"on_each_member's_sign": {"agree": 2, "disagree": 0}, "on_each_pair's_order": {"agree": 1, "disagree": 0}, "mean_difference": 0.225, "mean_absolute_difference_as_percent_of_the_mean_size": 19.7, "mean_absolute_difference_in_changes_between_members_as_percent_of_their_mean_size": 575.0}}}, {"quantity": "the largest rise on the whole way from the reactants to the products, any desorption included, in eV", "methods_and_checks": [{"for": ["AlN(10-10), with one NH₂ on each top Al and one H on each top N", "hydroxylated α-Al₂O₃(0001), with 15.3 bridging OH per nm²"], "about": "Plane-wave PAW DFT on slabs in VASP 6.6.1, with no zero-point terms. A learned potential proposed the structures, r²SCAN+rVV10 converged them, and any other method is a single point on those. This sort of step missed our check against measurements. Against 4 measured apparent activation energies, of silanes with silica's OH and of water with Al–CH₃, with zero-point terms added, r²SCAN+rVV10 was off by 0.27 eV on average (31% of their mean size), and too low in 2. On the same structures the error was 0.26 eV (30%) in HSE06-D3(BJ), 0.28 eV (33%) in rev-vdW-DF2, 0.48 eV (56%) in RPBE. Of 5 differences over 0.3 eV between those cases, r²SCAN+rVV10 had the right sign in 3, and was off by 0.45 eV (55%) on average. One reference was measured in supercritical CO₂, and one is our slope through two measured rates. No barrier of a metal precursor, or on a nitride, was checked. As a rough test of energies, one molecule's ligand exchanges in r²SCAN+rVV10 released this share of a whole cycle's measured heat, which includes the film's condensation: 72% for Al₂O₃. These checks, and any counts of repeated searches, are from calculations in our DFT code, another code. On our DFT code's structures for 81 cases, VASP's barriers and energies differed from that code's by a mean 0.016 eV in r²SCAN+rVV10 (1.4% of their mean size), by 0.009 eV or less in HSE06-D3(BJ) and RPBE (under 1%), and by 0.031 eV in rev-vdW-DF2 (3%). In the 38 quickest of 64 cases that were repeated whole, r²SCAN+rVV10's values differed by a median 0.013 eV (1%). But three of those searches ended with another path or site, and had values up to fourfold, or 1.5 eV, apart. RPBE has no dispersion term, so can put a state that dispersion binds, as it does a large adsorbed molecule, far too high. The methods' agreement is therefore also counted without it."}, {"for": ["Si(100)-(2×1), with one H on each dimer atom"], "about": "Plane-wave PAW DFT on slabs in VASP 6.6.1, with no zero-point terms. A learned potential proposed the structures, r²SCAN+rVV10 converged them, and any other method is a single point on those. This sort of step hasn't been checked against measurements. Where 17 of our saddles' energies from the gas were set against experiments, mostly for small molecules on silicon and metals, r²SCAN+rVV10 was off by 0.38 eV on average (70% of their mean size), and too low in 16. On the same structures the error was 0.30 eV (55%) in rev-vdW-DF2, 0.28 eV (51%) in RPBE. These checks, and any counts of repeated searches, are from calculations in our DFT code, another code. On our DFT code's structures for 81 cases, VASP's barriers and energies differed from that code's by a mean 0.016 eV in r²SCAN+rVV10 (1.4% of their mean size), by 0.009 eV or less in HSE06-D3(BJ) and RPBE (under 1%), and by 0.031 eV in rev-vdW-DF2 (3%). In the 38 quickest of 64 cases that were repeated whole, r²SCAN+rVV10's values differed by a median 0.013 eV (1%). But three of those searches ended with another path or site, and had values up to fourfold, or 1.5 eV, apart. RPBE has no dispersion term, so can put a state that dispersion binds, as it does a large adsorbed molecule, far too high. The methods' agreement is therefore also counted without it. A value “on a cluster” is a hybrid's on the slab, corrected to the named method on a cluster that is cut from it, and so isn't independent of that hybrid's."}, {"for": ["α-cristobalite SiO₂(101) with 4.9 single silanols per nm²", "β-Si₃N₄(0001) with 6.0 NH₂ and 6.0 NH per nm²"], "about": "Plane-wave PAW DFT on slabs in VASP 6.6.1, with no zero-point terms. A learned potential proposed the structures, r²SCAN+rVV10 converged them, and any other method is a single point on those. This sort of step missed our check against measurements. Against 4 measured apparent activation energies, of silanes with silica's OH and of water with Al–CH₃, with zero-point terms added, r²SCAN+rVV10 was off by 0.27 eV on average (31% of their mean size), and too low in 2. On the same structures the error was 0.26 eV (30%) in HSE06-D3(BJ), 0.28 eV (33%) in rev-vdW-DF2, 0.48 eV (56%) in RPBE. Of 5 differences over 0.3 eV between those cases, r²SCAN+rVV10 had the right sign in 3, and was off by 0.45 eV (55%) on average. One reference was measured in supercritical CO₂, and one is our slope through two measured rates. No barrier of a metal precursor, or on a nitride, was checked. As a rough test of energies, one molecule's ligand exchanges in r²SCAN+rVV10 released this share of a whole cycle's measured heat, which includes the film's condensation: 72% for Al₂O₃. These checks, and any counts of repeated searches, are from calculations in our DFT code, another code. On our DFT code's structures for 81 cases, VASP's barriers and energies differed from that code's by a mean 0.016 eV in r²SCAN+rVV10 (1.4% of their mean size), by 0.009 eV or less in HSE06-D3(BJ) and RPBE (under 1%), and by 0.031 eV in rev-vdW-DF2 (3%). In the 38 quickest of 64 cases that were repeated whole, r²SCAN+rVV10's values differed by a median 0.013 eV (1%). But three of those searches ended with another path or site, and had values up to fourfold, or 1.5 eV, apart. RPBE has no dispersion term, so can put a state that dispersion binds, as it does a large adsorbed molecule, far too high. The methods' agreement is therefore also counted without it. A value “on a cluster” is a hybrid's on the slab, corrected to the named method on a cluster that is cut from it, and so isn't independent of that hybrid's."}], "members": [{"member": "AlN(10-10), with one NH₂ on each top Al and one H on each top N", "note": "Its own record lists a doubt.", "r²SCAN+rVV10": 0.9, "HSE06-D3(BJ)": 0.92, "rev-vdW-DF2": 0.94, "RPBE": 1.26}, {"member": "Si(100)-(2×1), with one H on each dimer atom", "note": "Its own record lists a doubt.", "r²SCAN+rVV10": 1.16, "CCSD(T) on a cluster": 1.5, "HSE06-D3(BJ)": 1.19, "rev-vdW-DF2": 1.13, "RPBE": 1.37, "ωB97M-V on a cluster": 1.5}, {"member": "hydroxylated α-Al₂O₃(0001), with 15.3 bridging OH per nm²", "note": "Its own record lists a doubt.", "r²SCAN+rVV10": 0.69, "HSE06-D3(BJ)": 0.77, "rev-vdW-DF2": 0.66, "RPBE": 0.72}, {"member": "α-cristobalite SiO₂(101) with 4.9 single silanols per nm²", "r²SCAN+rVV10": 0.52, "HSE06-D3(BJ)": 0.54, "rev-vdW-DF2": 0.51, "RPBE": 0.75}, {"member": "β-Si₃N₄(0001) with 6.0 NH₂ and 6.0 NH per nm²", "r²SCAN+rVV10": 1.12, "CCSD(T) on a cluster": 1.26, "HSE06-D3(BJ)": 1.13, "rev-vdW-DF2": 1.09, "RPBE": 1.43, "ωB97M-V on a cluster": 1.23}], "agreement": {"margin": 0.03, "all methods but RPBE and CCSD(T) on a cluster and ωB97M-V on a cluster": {"on_each_member's_sign": {"agree": 5, "disagree": 0}, "on_each_pair's_order": {"agree": 10, "disagree": 0}}, "all methods": {"on_each_member's_sign": {"agree": 5, "disagree": 0}, "on_each_pair's_order": {"agree": 8, "disagree": 1, "too_close_to_tell": 1}}, "HSE06-D3(BJ) against r²SCAN+rVV10": {"on_each_member's_sign": {"agree": 5, "disagree": 0}, "on_each_pair's_order": {"agree": 10, "disagree": 0}, "mean_difference": 0.032, "mean_absolute_difference_as_percent_of_the_mean_size": 3.6, "mean_absolute_difference_in_changes_between_members_as_percent_of_their_mean_size": 8.8}, "rev-vdW-DF2 against r²SCAN+rVV10": {"on_each_member's_sign": {"agree": 5, "disagree": 0}, "on_each_pair's_order": {"agree": 10, "disagree": 0}, "mean_difference": -0.012, "mean_absolute_difference_as_percent_of_the_mean_size": 3.2, "mean_absolute_difference_in_changes_between_members_as_percent_of_their_mean_size": 9.4}, "RPBE against r²SCAN+rVV10": {"on_each_member's_sign": {"agree": 5, "disagree": 0}, "on_each_pair's_order": {"agree": 8, "disagree": 1, "too_close_to_tell": 1}, "mean_difference": 0.228, "mean_absolute_difference_as_percent_of_the_mean_size": 26.0, "mean_absolute_difference_in_changes_between_members_as_percent_of_their_mean_size": 44.4}, "CCSD(T) on a cluster against r²SCAN+rVV10": {"on_each_member's_sign": {"agree": 2, "disagree": 0}, "on_each_pair's_order": {"agree": 1, "disagree": 0}, "mean_difference": 0.24, "mean_absolute_difference_as_percent_of_the_mean_size": 21.1, "mean_absolute_difference_in_changes_between_members_as_percent_of_their_mean_size": 500.0}, "ωB97M-V on a cluster against r²SCAN+rVV10": {"on_each_member's_sign": {"agree": 2, "disagree": 0}, "on_each_pair's_order": {"agree": 1, "disagree": 0}, "mean_difference": 0.225, "mean_absolute_difference_as_percent_of_the_mean_size": 19.7, "mean_absolute_difference_in_changes_between_members_as_percent_of_their_mean_size": 575.0}}}, {"quantity": "the saddle's energy from the gas, in eV", "methods_and_checks": [{"for": ["AlN(10-10), with one NH₂ on each top Al and one H on each top N", "hydroxylated α-Al₂O₃(0001), with 15.3 bridging OH per nm²"], "about": "Plane-wave PAW DFT on slabs in VASP 6.6.1, with no zero-point terms. A learned potential proposed the structures, r²SCAN+rVV10 converged them, and any other method is a single point on those. This sort of step missed our check against measurements. Against 4 measured apparent activation energies, of silanes with silica's OH and of water with Al–CH₃, with zero-point terms added, r²SCAN+rVV10 was off by 0.27 eV on average (31% of their mean size), and too low in 2. On the same structures the error was 0.26 eV (30%) in HSE06-D3(BJ), 0.28 eV (33%) in rev-vdW-DF2, 0.48 eV (56%) in RPBE. Of 5 differences over 0.3 eV between those cases, r²SCAN+rVV10 had the right sign in 3, and was off by 0.45 eV (55%) on average. One reference was measured in supercritical CO₂, and one is our slope through two measured rates. No barrier of a metal precursor, or on a nitride, was checked. As a rough test of energies, one molecule's ligand exchanges in r²SCAN+rVV10 released this share of a whole cycle's measured heat, which includes the film's condensation: 72% for Al₂O₃. These checks, and any counts of repeated searches, are from calculations in our DFT code, another code. On our DFT code's structures for 81 cases, VASP's barriers and energies differed from that code's by a mean 0.016 eV in r²SCAN+rVV10 (1.4% of their mean size), by 0.009 eV or less in HSE06-D3(BJ) and RPBE (under 1%), and by 0.031 eV in rev-vdW-DF2 (3%). In the 38 quickest of 64 cases that were repeated whole, r²SCAN+rVV10's values differed by a median 0.013 eV (1%). But three of those searches ended with another path or site, and had values up to fourfold, or 1.5 eV, apart. RPBE has no dispersion term, so can put a state that dispersion binds, as it does a large adsorbed molecule, far too high. The methods' agreement is therefore also counted without it."}, {"for": ["Si(100)-(2×1), with one H on each dimer atom"], "about": "Plane-wave PAW DFT on slabs in VASP 6.6.1, with no zero-point terms. A learned potential proposed the structures, r²SCAN+rVV10 converged them, and any other method is a single point on those. This sort of step hasn't been checked against measurements. Where 17 of our saddles' energies from the gas were set against experiments, mostly for small molecules on silicon and metals, r²SCAN+rVV10 was off by 0.38 eV on average (70% of their mean size), and too low in 16. On the same structures the error was 0.30 eV (55%) in rev-vdW-DF2, 0.28 eV (51%) in RPBE. These checks, and any counts of repeated searches, are from calculations in our DFT code, another code. On our DFT code's structures for 81 cases, VASP's barriers and energies differed from that code's by a mean 0.016 eV in r²SCAN+rVV10 (1.4% of their mean size), by 0.009 eV or less in HSE06-D3(BJ) and RPBE (under 1%), and by 0.031 eV in rev-vdW-DF2 (3%). In the 38 quickest of 64 cases that were repeated whole, r²SCAN+rVV10's values differed by a median 0.013 eV (1%). But three of those searches ended with another path or site, and had values up to fourfold, or 1.5 eV, apart. RPBE has no dispersion term, so can put a state that dispersion binds, as it does a large adsorbed molecule, far too high. The methods' agreement is therefore also counted without it. A value “on a cluster” is a hybrid's on the slab, corrected to the named method on a cluster that is cut from it, and so isn't independent of that hybrid's."}, {"for": ["α-cristobalite SiO₂(101) with 4.9 single silanols per nm²", "β-Si₃N₄(0001) with 6.0 NH₂ and 6.0 NH per nm²"], "about": "Plane-wave PAW DFT on slabs in VASP 6.6.1, with no zero-point terms. A learned potential proposed the structures, r²SCAN+rVV10 converged them, and any other method is a single point on those. This sort of step missed our check against measurements. Against 4 measured apparent activation energies, of silanes with silica's OH and of water with Al–CH₃, with zero-point terms added, r²SCAN+rVV10 was off by 0.27 eV on average (31% of their mean size), and too low in 2. On the same structures the error was 0.26 eV (30%) in HSE06-D3(BJ), 0.28 eV (33%) in rev-vdW-DF2, 0.48 eV (56%) in RPBE. Of 5 differences over 0.3 eV between those cases, r²SCAN+rVV10 had the right sign in 3, and was off by 0.45 eV (55%) on average. One reference was measured in supercritical CO₂, and one is our slope through two measured rates. No barrier of a metal precursor, or on a nitride, was checked. As a rough test of energies, one molecule's ligand exchanges in r²SCAN+rVV10 released this share of a whole cycle's measured heat, which includes the film's condensation: 72% for Al₂O₃. These checks, and any counts of repeated searches, are from calculations in our DFT code, another code. On our DFT code's structures for 81 cases, VASP's barriers and energies differed from that code's by a mean 0.016 eV in r²SCAN+rVV10 (1.4% of their mean size), by 0.009 eV or less in HSE06-D3(BJ) and RPBE (under 1%), and by 0.031 eV in rev-vdW-DF2 (3%). In the 38 quickest of 64 cases that were repeated whole, r²SCAN+rVV10's values differed by a median 0.013 eV (1%). But three of those searches ended with another path or site, and had values up to fourfold, or 1.5 eV, apart. RPBE has no dispersion term, so can put a state that dispersion binds, as it does a large adsorbed molecule, far too high. The methods' agreement is therefore also counted without it. A value “on a cluster” is a hybrid's on the slab, corrected to the named method on a cluster that is cut from it, and so isn't independent of that hybrid's."}], "members": [{"member": "AlN(10-10), with one NH₂ on each top Al and one H on each top N", "note": "Its own record lists a doubt.", "r²SCAN+rVV10": -0.09, "HSE06-D3(BJ)": -0.18, "rev-vdW-DF2": 0.05, "RPBE": 1.17}, {"member": "Si(100)-(2×1), with one H on each dimer atom", "note": "Its own record lists a doubt.", "r²SCAN+rVV10": 0.73, "CCSD(T) on a cluster": 1.01, "HSE06-D3(BJ)": 0.65, "rev-vdW-DF2": 0.68, "RPBE": 1.37, "ωB97M-V on a cluster": 0.98}, {"member": "hydroxylated α-Al₂O₃(0001), with 15.3 bridging OH per nm²", "note": "Its own record lists a doubt.", "r²SCAN+rVV10": -0.48, "HSE06-D3(BJ)": -0.48, "rev-vdW-DF2": -0.43, "RPBE": 0.5}, {"member": "α-cristobalite SiO₂(101) with 4.9 single silanols per nm²", "r²SCAN+rVV10": -0.37, "CCSD(T) on a cluster": -0.31, "HSE06-D3(BJ)": -0.4, "rev-vdW-DF2": -0.33, "RPBE": 0.56, "ωB97M-V on a cluster": -0.36}, {"member": "β-Si₃N₄(0001) with 6.0 NH₂ and 6.0 NH per nm²", "r²SCAN+rVV10": 0.29, "CCSD(T) on a cluster": 0.4, "HSE06-D3(BJ)": 0.24, "rev-vdW-DF2": 0.34, "RPBE": 1.31, "ωB97M-V on a cluster": 0.35}], "agreement": {"margin": 0.03, "all methods but RPBE and CCSD(T) on a cluster and ωB97M-V on a cluster": {"on_each_member's_sign": {"agree": 4, "disagree": 1}, "on_each_pair's_order": {"agree": 10, "disagree": 0}}, "all methods": {"on_each_member's_sign": {"agree": 2, "disagree": 3}, "on_each_pair's_order": {"agree": 10, "disagree": 0}}, "HSE06-D3(BJ) against r²SCAN+rVV10": {"on_each_member's_sign": {"agree": 5, "disagree": 0}, "on_each_pair's_order": {"agree": 10, "disagree": 0}, "mean_difference": -0.05, "mean_absolute_difference_as_percent_of_the_mean_size": 12.8, "mean_absolute_difference_in_changes_between_members_as_percent_of_their_mean_size": 7.5}, "rev-vdW-DF2 against r²SCAN+rVV10": {"on_each_member's_sign": {"agree": 4, "disagree": 1}, "on_each_pair's_order": {"agree": 10, "disagree": 0}, "mean_difference": 0.046, "mean_absolute_difference_as_percent_of_the_mean_size": 16.8, "mean_absolute_difference_in_changes_between_members_as_percent_of_their_mean_size": 12.7}, "RPBE against r²SCAN+rVV10": {"on_each_member's_sign": {"agree": 2, "disagree": 3}, "on_each_pair's_order": {"agree": 10, "disagree": 0}, "mean_difference": 0.966, "mean_absolute_difference_as_percent_of_the_mean_size": 246.4, "mean_absolute_difference_in_changes_between_members_as_percent_of_their_mean_size": 43.2}, "CCSD(T) on a cluster against r²SCAN+rVV10": {"on_each_member's_sign": {"agree": 3, "disagree": 0}, "on_each_pair's_order": {"agree": 3, "disagree": 0}, "mean_difference": 0.15, "mean_absolute_difference_as_percent_of_the_mean_size": 32.4, "mean_absolute_difference_in_changes_between_members_as_percent_of_their_mean_size": 20.0}, "ωB97M-V on a cluster against r²SCAN+rVV10": {"on_each_member's_sign": {"agree": 3, "disagree": 0}, "on_each_pair's_order": {"agree": 3, "disagree": 0}, "mean_difference": 0.107, "mean_absolute_difference_as_percent_of_the_mean_size": 23.0, "mean_absolute_difference_in_changes_between_members_as_percent_of_their_mean_size": 21.8}}}, {"quantity": "the adsorption energy, in eV", "methods_and_checks": [{"for": ["AlN(10-10), with one NH₂ on each top Al and one H on each top N", "hydroxylated α-Al₂O₃(0001), with 15.3 bridging OH per nm²"], "about": "Plane-wave PAW DFT on slabs in VASP 6.6.1, with no zero-point terms. A learned potential proposed the structures, r²SCAN+rVV10 converged them, and any other method is a single point on those. This sort of step missed our check against measurements. Against 4 measured apparent activation energies, of silanes with silica's OH and of water with Al–CH₃, with zero-point terms added, r²SCAN+rVV10 was off by 0.27 eV on average (31% of their mean size), and too low in 2. On the same structures the error was 0.26 eV (30%) in HSE06-D3(BJ), 0.28 eV (33%) in rev-vdW-DF2, 0.48 eV (56%) in RPBE. Of 5 differences over 0.3 eV between those cases, r²SCAN+rVV10 had the right sign in 3, and was off by 0.45 eV (55%) on average. One reference was measured in supercritical CO₂, and one is our slope through two measured rates. No barrier of a metal precursor, or on a nitride, was checked. As a rough test of energies, one molecule's ligand exchanges in r²SCAN+rVV10 released this share of a whole cycle's measured heat, which includes the film's condensation: 72% for Al₂O₃. These checks, and any counts of repeated searches, are from calculations in our DFT code, another code. On our DFT code's structures for 81 cases, VASP's barriers and energies differed from that code's by a mean 0.016 eV in r²SCAN+rVV10 (1.4% of their mean size), by 0.009 eV or less in HSE06-D3(BJ) and RPBE (under 1%), and by 0.031 eV in rev-vdW-DF2 (3%). In the 38 quickest of 64 cases that were repeated whole, r²SCAN+rVV10's values differed by a median 0.013 eV (1%). But three of those searches ended with another path or site, and had values up to fourfold, or 1.5 eV, apart. RPBE has no dispersion term, so can put a state that dispersion binds, as it does a large adsorbed molecule, far too high. The methods' agreement is therefore also counted without it."}, {"for": ["Si(100)-(2×1), with one H on each dimer atom"], "about": "Plane-wave PAW DFT on slabs in VASP 6.6.1, with no zero-point terms. A learned potential proposed the structures, r²SCAN+rVV10 converged them, and any other method is a single point on those. This sort of step hasn't been checked against measurements. Where 17 of our saddles' energies from the gas were set against experiments, mostly for small molecules on silicon and metals, r²SCAN+rVV10 was off by 0.38 eV on average (70% of their mean size), and too low in 16. On the same structures the error was 0.30 eV (55%) in rev-vdW-DF2, 0.28 eV (51%) in RPBE. These checks, and any counts of repeated searches, are from calculations in our DFT code, another code. On our DFT code's structures for 81 cases, VASP's barriers and energies differed from that code's by a mean 0.016 eV in r²SCAN+rVV10 (1.4% of their mean size), by 0.009 eV or less in HSE06-D3(BJ) and RPBE (under 1%), and by 0.031 eV in rev-vdW-DF2 (3%). In the 38 quickest of 64 cases that were repeated whole, r²SCAN+rVV10's values differed by a median 0.013 eV (1%). But three of those searches ended with another path or site, and had values up to fourfold, or 1.5 eV, apart. RPBE has no dispersion term, so can put a state that dispersion binds, as it does a large adsorbed molecule, far too high. The methods' agreement is therefore also counted without it. A value “on a cluster” is a hybrid's on the slab, corrected to the named method on a cluster that is cut from it, and so isn't independent of that hybrid's."}, {"for": ["α-cristobalite SiO₂(101) with 4.9 single silanols per nm²", "β-Si₃N₄(0001) with 6.0 NH₂ and 6.0 NH per nm²"], "about": "Plane-wave PAW DFT on slabs in VASP 6.6.1, with no zero-point terms. A learned potential proposed the structures, r²SCAN+rVV10 converged them, and any other method is a single point on those. This sort of step missed our check against measurements. Against 4 measured apparent activation energies, of silanes with silica's OH and of water with Al–CH₃, with zero-point terms added, r²SCAN+rVV10 was off by 0.27 eV on average (31% of their mean size), and too low in 2. On the same structures the error was 0.26 eV (30%) in HSE06-D3(BJ), 0.28 eV (33%) in rev-vdW-DF2, 0.48 eV (56%) in RPBE. Of 5 differences over 0.3 eV between those cases, r²SCAN+rVV10 had the right sign in 3, and was off by 0.45 eV (55%) on average. One reference was measured in supercritical CO₂, and one is our slope through two measured rates. No barrier of a metal precursor, or on a nitride, was checked. As a rough test of energies, one molecule's ligand exchanges in r²SCAN+rVV10 released this share of a whole cycle's measured heat, which includes the film's condensation: 72% for Al₂O₃. These checks, and any counts of repeated searches, are from calculations in our DFT code, another code. On our DFT code's structures for 81 cases, VASP's barriers and energies differed from that code's by a mean 0.016 eV in r²SCAN+rVV10 (1.4% of their mean size), by 0.009 eV or less in HSE06-D3(BJ) and RPBE (under 1%), and by 0.031 eV in rev-vdW-DF2 (3%). In the 38 quickest of 64 cases that were repeated whole, r²SCAN+rVV10's values differed by a median 0.013 eV (1%). But three of those searches ended with another path or site, and had values up to fourfold, or 1.5 eV, apart. RPBE has no dispersion term, so can put a state that dispersion binds, as it does a large adsorbed molecule, far too high. The methods' agreement is therefore also counted without it. A value “on a cluster” is a hybrid's on the slab, corrected to the named method on a cluster that is cut from it, and so isn't independent of that hybrid's."}], "members": [{"member": "AlN(10-10), with one NH₂ on each top Al and one H on each top N", "note": "Its own record lists a doubt.", "r²SCAN+rVV10": -0.99, "HSE06-D3(BJ)": -1.11, "rev-vdW-DF2": -0.89, "RPBE": -0.09}, {"member": "Si(100)-(2×1), with one H on each dimer atom", "note": "Its own record lists a doubt.", "r²SCAN+rVV10": -0.42, "CCSD(T) on a cluster": -0.49, "HSE06-D3(BJ)": -0.55, "rev-vdW-DF2": -0.45, "RPBE": 0.27, "ωB97M-V on a cluster": -0.53}, {"member": "hydroxylated α-Al₂O₃(0001), with 15.3 bridging OH per nm²", "note": "Its own record lists a doubt.", "r²SCAN+rVV10": -1.17, "HSE06-D3(BJ)": -1.25, "rev-vdW-DF2": -1.08, "RPBE": -0.22}, {"member": "α-cristobalite SiO₂(101) with 4.9 single silanols per nm²", "r²SCAN+rVV10": -0.88, "HSE06-D3(BJ)": -0.94, "rev-vdW-DF2": -0.84, "RPBE": -0.19}, {"member": "β-Si₃N₄(0001) with 6.0 NH₂ and 6.0 NH per nm²", "r²SCAN+rVV10": -0.84, "CCSD(T) on a cluster": -0.85, "HSE06-D3(BJ)": -0.9, "rev-vdW-DF2": -0.74, "RPBE": -0.12, "ωB97M-V on a cluster": -0.88}], "agreement": {"margin": 0.03, "all methods but RPBE and CCSD(T) on a cluster and ωB97M-V on a cluster": {"on_each_member's_sign": {"agree": 5, "disagree": 0}, "on_each_pair's_order": {"agree": 10, "disagree": 0}}, "all methods": {"on_each_member's_sign": {"agree": 4, "disagree": 1}, "on_each_pair's_order": {"agree": 7, "disagree": 1, "too_close_to_tell": 2}}, "HSE06-D3(BJ) against r²SCAN+rVV10": {"on_each_member's_sign": {"agree": 5, "disagree": 0}, "on_each_pair's_order": {"agree": 10, "disagree": 0}, "mean_difference": -0.09, "mean_absolute_difference_as_percent_of_the_mean_size": 10.5, "mean_absolute_difference_in_changes_between_members_as_percent_of_their_mean_size": 12.1}, "rev-vdW-DF2 against r²SCAN+rVV10": {"on_each_member's_sign": {"agree": 5, "disagree": 0}, "on_each_pair's_order": {"agree": 10, "disagree": 0}, "mean_difference": 0.06, "mean_absolute_difference_as_percent_of_the_mean_size": 8.4, "mean_absolute_difference_in_changes_between_members_as_percent_of_their_mean_size": 19.4}, "RPBE against r²SCAN+rVV10": {"on_each_member's_sign": {"agree": 4, "disagree": 1}, "on_each_pair's_order": {"agree": 7, "disagree": 1, "too_close_to_tell": 2}, "mean_difference": 0.79, "mean_absolute_difference_as_percent_of_the_mean_size": 91.9, "mean_absolute_difference_in_changes_between_members_as_percent_of_their_mean_size": 44.2}, "CCSD(T) on a cluster against r²SCAN+rVV10": {"on_each_member's_sign": {"agree": 2, "disagree": 0}, "on_each_pair's_order": {"agree": 1, "disagree": 0}, "mean_difference": -0.04, "mean_absolute_difference_as_percent_of_the_mean_size": 6.3, "mean_absolute_difference_in_changes_between_members_as_percent_of_their_mean_size": 14.3}, "ωB97M-V on a cluster against r²SCAN+rVV10": {"on_each_member's_sign": {"agree": 2, "disagree": 0}, "on_each_pair's_order": {"agree": 1, "disagree": 0}, "mean_difference": -0.075, "mean_absolute_difference_as_percent_of_the_mean_size": 11.9, "mean_absolute_difference_in_changes_between_members_as_percent_of_their_mean_size": 16.7}}}, {"quantity": "the reaction energy, in eV", "methods_and_checks": [{"for": ["AlN(10-10), with one NH₂ on each top Al and one H on each top N", "hydroxylated α-Al₂O₃(0001), with 15.3 bridging OH per nm²"], "about": "Plane-wave PAW DFT on slabs in VASP 6.6.1, with no zero-point terms. A learned potential proposed the structures, r²SCAN+rVV10 converged them, and any other method is a single point on those. This sort of step missed our check against measurements. Against 4 measured apparent activation energies, of silanes with silica's OH and of water with Al–CH₃, with zero-point terms added, r²SCAN+rVV10 was off by 0.27 eV on average (31% of their mean size), and too low in 2. On the same structures the error was 0.26 eV (30%) in HSE06-D3(BJ), 0.28 eV (33%) in rev-vdW-DF2, 0.48 eV (56%) in RPBE. Of 5 differences over 0.3 eV between those cases, r²SCAN+rVV10 had the right sign in 3, and was off by 0.45 eV (55%) on average. One reference was measured in supercritical CO₂, and one is our slope through two measured rates. No barrier of a metal precursor, or on a nitride, was checked. As a rough test of energies, one molecule's ligand exchanges in r²SCAN+rVV10 released this share of a whole cycle's measured heat, which includes the film's condensation: 72% for Al₂O₃. These checks, and any counts of repeated searches, are from calculations in our DFT code, another code. On our DFT code's structures for 81 cases, VASP's barriers and energies differed from that code's by a mean 0.016 eV in r²SCAN+rVV10 (1.4% of their mean size), by 0.009 eV or less in HSE06-D3(BJ) and RPBE (under 1%), and by 0.031 eV in rev-vdW-DF2 (3%). In the 38 quickest of 64 cases that were repeated whole, r²SCAN+rVV10's values differed by a median 0.013 eV (1%). But three of those searches ended with another path or site, and had values up to fourfold, or 1.5 eV, apart. RPBE has no dispersion term, so can put a state that dispersion binds, as it does a large adsorbed molecule, far too high. The methods' agreement is therefore also counted without it."}, {"for": ["Si(100)-(2×1), with one H on each dimer atom"], "about": "Plane-wave PAW DFT on slabs in VASP 6.6.1, with no zero-point terms. A learned potential proposed the structures, r²SCAN+rVV10 converged them, and any other method is a single point on those. This sort of step hasn't been checked against measurements. Where 17 of our saddles' energies from the gas were set against experiments, mostly for small molecules on silicon and metals, r²SCAN+rVV10 was off by 0.38 eV on average (70% of their mean size), and too low in 16. On the same structures the error was 0.30 eV (55%) in rev-vdW-DF2, 0.28 eV (51%) in RPBE. These checks, and any counts of repeated searches, are from calculations in our DFT code, another code. On our DFT code's structures for 81 cases, VASP's barriers and energies differed from that code's by a mean 0.016 eV in r²SCAN+rVV10 (1.4% of their mean size), by 0.009 eV or less in HSE06-D3(BJ) and RPBE (under 1%), and by 0.031 eV in rev-vdW-DF2 (3%). In the 38 quickest of 64 cases that were repeated whole, r²SCAN+rVV10's values differed by a median 0.013 eV (1%). But three of those searches ended with another path or site, and had values up to fourfold, or 1.5 eV, apart. RPBE has no dispersion term, so can put a state that dispersion binds, as it does a large adsorbed molecule, far too high. The methods' agreement is therefore also counted without it. A value “on a cluster” is a hybrid's on the slab, corrected to the named method on a cluster that is cut from it, and so isn't independent of that hybrid's."}, {"for": ["α-cristobalite SiO₂(101) with 4.9 single silanols per nm²", "β-Si₃N₄(0001) with 6.0 NH₂ and 6.0 NH per nm²"], "about": "Plane-wave PAW DFT on slabs in VASP 6.6.1, with no zero-point terms. A learned potential proposed the structures, r²SCAN+rVV10 converged them, and any other method is a single point on those. This sort of step missed our check against measurements. Against 4 measured apparent activation energies, of silanes with silica's OH and of water with Al–CH₃, with zero-point terms added, r²SCAN+rVV10 was off by 0.27 eV on average (31% of their mean size), and too low in 2. On the same structures the error was 0.26 eV (30%) in HSE06-D3(BJ), 0.28 eV (33%) in rev-vdW-DF2, 0.48 eV (56%) in RPBE. Of 5 differences over 0.3 eV between those cases, r²SCAN+rVV10 had the right sign in 3, and was off by 0.45 eV (55%) on average. One reference was measured in supercritical CO₂, and one is our slope through two measured rates. No barrier of a metal precursor, or on a nitride, was checked. As a rough test of energies, one molecule's ligand exchanges in r²SCAN+rVV10 released this share of a whole cycle's measured heat, which includes the film's condensation: 72% for Al₂O₃. These checks, and any counts of repeated searches, are from calculations in our DFT code, another code. On our DFT code's structures for 81 cases, VASP's barriers and energies differed from that code's by a mean 0.016 eV in r²SCAN+rVV10 (1.4% of their mean size), by 0.009 eV or less in HSE06-D3(BJ) and RPBE (under 1%), and by 0.031 eV in rev-vdW-DF2 (3%). In the 38 quickest of 64 cases that were repeated whole, r²SCAN+rVV10's values differed by a median 0.013 eV (1%). But three of those searches ended with another path or site, and had values up to fourfold, or 1.5 eV, apart. RPBE has no dispersion term, so can put a state that dispersion binds, as it does a large adsorbed molecule, far too high. The methods' agreement is therefore also counted without it. A value “on a cluster” is a hybrid's on the slab, corrected to the named method on a cluster that is cut from it, and so isn't independent of that hybrid's."}], "members": [{"member": "AlN(10-10), with one NH₂ on each top Al and one H on each top N", "note": "Its own record lists a doubt.", "r²SCAN+rVV10": -1.76, "HSE06-D3(BJ)": -1.81, "rev-vdW-DF2": -1.64, "RPBE": -0.58}, {"member": "Si(100)-(2×1), with one H on each dimer atom", "note": "Its own record lists a doubt.", "r²SCAN+rVV10": -0.58, "CCSD(T) on a cluster": -0.59, "HSE06-D3(BJ)": -0.71, "rev-vdW-DF2": -0.65, "RPBE": -0.01, "ωB97M-V on a cluster": -0.53}, {"member": "hydroxylated α-Al₂O₃(0001), with 15.3 bridging OH per nm²", "note": "Its own record lists a doubt.", "r²SCAN+rVV10": -1.87, "HSE06-D3(BJ)": -1.88, "rev-vdW-DF2": -1.78, "RPBE": -0.7}, {"member": "α-cristobalite SiO₂(101) with 4.9 single silanols per nm²", "r²SCAN+rVV10": -2.16, "HSE06-D3(BJ)": -2.11, "rev-vdW-DF2": -2.07, "RPBE": -1.41}, {"member": "β-Si₃N₄(0001) with 6.0 NH₂ and 6.0 NH per nm²", "r²SCAN+rVV10": -1.13, "CCSD(T) on a cluster": -1.18, "HSE06-D3(BJ)": -1.1, "rev-vdW-DF2": -1.07, "RPBE": -0.26, "ωB97M-V on a cluster": -1.14}], "agreement": {"margin": 0.03, "all methods but RPBE and CCSD(T) on a cluster and ωB97M-V on a cluster": {"on_each_member's_sign": {"agree": 5, "disagree": 0}, "on_each_pair's_order": {"agree": 10, "disagree": 0}}, "all methods": {"on_each_member's_sign": {"agree": 4, "disagree": 0, "too_close_to_tell": 1}, "on_each_pair's_order": {"agree": 10, "disagree": 0}}, "HSE06-D3(BJ) against r²SCAN+rVV10": {"on_each_member's_sign": {"agree": 5, "disagree": 0}, "on_each_pair's_order": {"agree": 10, "disagree": 0}, "mean_difference": -0.022, "mean_absolute_difference_as_percent_of_the_mean_size": 3.6, "mean_absolute_difference_in_changes_between_members_as_percent_of_their_mean_size": 11.3}, "rev-vdW-DF2 against r²SCAN+rVV10": {"on_each_member's_sign": {"agree": 5, "disagree": 0}, "on_each_pair's_order": {"agree": 10, "disagree": 0}, "mean_difference": 0.058, "mean_absolute_difference_as_percent_of_the_mean_size": 5.7, "mean_absolute_difference_in_changes_between_members_as_percent_of_their_mean_size": 10.5}, "RPBE against r²SCAN+rVV10": {"on_each_member's_sign": {"agree": 4, "disagree": 0, "too_close_to_tell": 1}, "on_each_pair's_order": {"agree": 10, "disagree": 0}, "mean_difference": 0.908, "mean_absolute_difference_as_percent_of_the_mean_size": 60.5, "mean_absolute_difference_in_changes_between_members_as_percent_of_their_mean_size": 42.1}, "CCSD(T) on a cluster against r²SCAN+rVV10": {"on_each_member's_sign": {"agree": 2, "disagree": 0}, "on_each_pair's_order": {"agree": 1, "disagree": 0}, "mean_difference": -0.03, "mean_absolute_difference_as_percent_of_the_mean_size": 3.5, "mean_absolute_difference_in_changes_between_members_as_percent_of_their_mean_size": 7.3}, "ωB97M-V on a cluster against r²SCAN+rVV10": {"on_each_member's_sign": {"agree": 2, "disagree": 0}, "on_each_pair's_order": {"agree": 1, "disagree": 0}, "mean_difference": 0.02, "mean_absolute_difference_as_percent_of_the_mean_size": 3.5, "mean_absolute_difference_in_changes_between_members_as_percent_of_their_mean_size": 10.9}}}]}